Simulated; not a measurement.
{"formula": "CoTe2", "space_group": "P-3m1", "property": "electron–phonon coupling and superconductivity", "method": {"name": "Harmonic phonons and their coupling to the electrons by linear response in r²SCAN, without spin–orbit coupling, and then the isotropic Eliashberg equations, with an assumed μ* of 0.13, the conventional value (arXiv:cond-mat/9604124), which we take at the phonons' root mean square energy", "program": "dft", "known_error": "In our tests on 39 superconductors it gave 0.3 to 5.5 times the measured transition temperature, and typically 1.3 times, on 20 its λ was typically 1.5 times the value inferred from experiment, and a few metals that hardly superconduct, or don't, got transitions of up to 12 K."}, "notes": ["The mesh of phonons stands for a supercell 11 Å wide. The electrons' smearing of 0.4 eV, with which the phonons were calculated, can hide a weak charge-density wave. For the sums over the Fermi surface, the phonons and their coupling were interpolated onto a much denser mesh.", "Our own script gets the gap at 0 K, which is Δ and not 2Δ, from the isotropic transition by Mitrović's fit, the coherence length from that gap, and the penetration depth from λ and the plasma energy, as means over directions for a crystal without defects.", "The remaining notes are on the crystal's structure and ground state.", "A real form can lie above another if it is made at high pressure or temperature. DFT can also misrank two forms, as r²SCAN puts rutile above anatase, and hcp Co above bcc."], "caution": "Some of these results are doubtful; see the notes after them.", "structure": {"cell": {"a": 3.748, "c": 5.542}, "sites": [["Co", "1a", 0, 0, 0], ["Te", "2d", "1/3", "2/3", 0.2382]], "relaxed_in": "r²SCAN+rVV10", "starting_structure": "a calculated one from the Materials Project"}, "values": {"electron_phonon_coupling_lambda": 0.5, "lambda_by_the_element_that_moves": {"Co": 0.14, "Te": 0.36}, "three_lowest_branches_share_of_lambda_percent": 59, "most_strongly_coupled_share_of_the_zone_that_gives_half_of_lambda_percent": 31, "superconducting_temperature_K": 0.73, "superconducting_temperature_at_other_mu_star_K": {"0.10": 1.3, "0.16": 0.37}, "superconducting_temperature_anisotropic_K": 0.83, "superconducting_temperature_by_mcmillans_formula_K": 0.9, "superconducting_temperature_by_allen_and_dynes_formula_K": 0.91, "superconducting_gap_meV": 0.11, "london_penetration_depth_nm": 55, "coherence_length_nm": 780, "sommerfeld_coefficient_with_phonon_enhancement_mJ_per_K2_per_mol_of_formula_units": 4.8, "states_of_both_spins_at_fermi_level_per_eV_per_atom": 0.45, "plasma_energy_eV": 4.4, "root_mean_square_fermi_speed_1e6_m_per_s": 0.62, "coupling_weighted_logarithmic_mean_phonon_energy_meV": 11, "coupling_weighted_root_mean_square_phonon_energy_meV": 15, "lambda_times_mean_square_phonon_energy_meV2": 120, "phonon_energy_below_which_half_of_lambda_lies_meV": 11, "highest_phonon_energy_meV": 30}, "measured": ["Measured on CoTe2 (Pnnm): Sommerfeld coefficient 4.15 mJ/(K² mol of atoms) (below 7 K, from the heat capacity, on a single crystal)."], "ground_state": {"method": "r²SCAN+rVV10", "program": "dft", "energy_above_hull_meV_per_atom": 21, "magnetic_order": "none"}, "notes_on_the_results": {"notes": ["The values aren't for the structure given, but for the one to which it relaxes again in r²SCAN without dispersion forces, where its volume is 3.1% larger.", "The anisotropic transition temperature is from equations that let the gap vary over the Fermi surface, and follow the density of states away from the Fermi level. At a quarter of that temperature, the middle 90% of the states at the Fermi level have gaps of 0.081 to 0.164 meV, a spread of 71% of their mean. With a transition under 1 K, that spread is unsure, and isn't among the values.", "With an eighth of the points on the mesh for the Fermi surface, λ comes out 2% lower, and the transition within 0.1 K. The full mesh's density of states is within 3% of the converged one. The phonons' own mesh wasn't refined. At q = (0.5, 0, 0) and q = (0.5, 0, 0.5) in the reciprocal axes of the cell that is given, where a distortion would double the primitive cell, the phonons are merely interpolated, so an instability there could be missed.", "The remaining notes are on the crystal's structure and ground state.", "The crystal lies 21 meV per atom above another structure of this formula, a measured one (COD 1011357) in space group Pnnm."]}, "run_times": {"this_property": ["r²SCAN single point (3 atoms, 144 k-points): 3 s on 4 vCPUs (Intel Xeon 6975P-C).", "r²SCAN relaxation, 2 runs (3 atoms): 14 s (700 k-points, 6 steps) and 34 s (3,600 k-points, 5 steps) on 4 vCPUs (Intel Xeon).", "r²SCAN DFPT electron–phonon coupling with its ground state, Boltzmann resistivity and Eliashberg equations (3 atoms, 486 k-points, 18-point q-mesh, 9,216-point fine k- and q-mesh): 4.9 min on 16 vCPUs (AMD EPYC).", "Together these used 82 vCPU-minutes."]}}